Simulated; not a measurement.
{"formula": "PdVS2", "space_group": "R3m", "property": "orbital make-up of the electronic states", "method": {"name": "r²SCAN, with Löwdin's projections of the states", "program": "our DFT code", "known_error": "In our tests on 61 crystals, our DFT code and VASP agreed within 0.05 eV on a centre and 1 point on a share nine times in ten, but another choice of orbitals often changes a share by 10 to 60% of itself, and typically moves a centre by 0.1 eV, or by 0.3 for an early metal's d and 0.7 for a metal's p."}, "notes": ["Our DFT code projects the states on free atoms' orbitals, made orthogonal by Löwdin's method, and our own script averages over energy, so counts and shares are approximate.", "A shell's centre is the mean energy of the middle 80% of its filled states, over all its element's atoms, and its marks are the means around their 10% and 90% points. Its count includes its share of the bonds, so a formally empty shell has one too.", "Energies are from the Fermi level, and states are counted down to −12 eV, or −17 for V 3d and S 3p. A shell may have gaps between its marks, so its centre is a mean and needn't be a level. Weight in a distant band can pull a mark far out, and the centre too.", "Densities of states are of both spins, and are converged to about 5%, except beside narrow peaks and in dips. Those at the Fermi level are averaged over about 0.1 eV, so beside a steep edge they take in its tail.", "The rest of the states lies in shells that aren't named, such as most elements' outer s, or in no orbital, as between the atoms. Most metals' empty p shells aren't projected on, so their neighbours' counts and shares take in part of that weight."], "values": {"filled_shells": {"Pd 4d": {"electrons_per_atom": 9.1, "centre_eV": -2.77, "lower_mark_eV": -5.5, "upper_mark_eV": -1.1}, "V 3d": {"electrons_per_atom": 3.9, "centre_eV": -2.59, "lower_mark_eV": -7.2, "upper_mark_eV": -0.4}, "S 3p": {"electrons_per_atom": 4.4, "centre_eV": -4.85, "lower_mark_eV": -7.2, "upper_mark_eV": -1.8}}, "states_at_the_fermi_level_per_eV_per_atom": 0.5, "mean_states_per_eV_per_atom_in_ranges_from_the_fermi_level": {"−1.5 to 0 eV": 0.72, "−0.3 to 0 eV": 0.64, "0 to 0.3 eV": 0.35, "0 to 1.5 eV": 0.58}, "shares_at_the_fermi_level_percent": {"V 3d": 45, "Pd 4d": 30, "S 3p": 17, "the rest": 8}, "states_at_the_fermi_level_per_eV_per_atom_of_its_element": {"Pd 4d": 0.61, "V 3d": 0.9, "S 3p": 0.17}}, "structure": {"cell": {"a": 3.288, "c": 20.07}, "sites": [["Pd", "3a", 0, 0, 0], ["V", "3a", 0, 0, 0.1425], ["S", "3a", 0, 0, 0.7414], ["S", "3a", 0, 0, 0.8817]], "relaxed_in": "r²SCAN", "starting_structure": "a calculated one from the Alexandria database"}, "ground_state": {"method": "r²SCAN", "program": "our DFT code", "energy_above_hull_meV_per_atom": 146, "magnetic_order": "none"}, "notes_on_the_results": {"notes": ["Within 1.5 eV of the Fermi level the density of states, per eV and atom and averaged over about 0.1 eV, is highest (1.63) at −1.35 eV. It stays above half of that from −1.98 to −1.07 eV, which reaches beyond those 1.5 eV. Within 1.5 eV of the Fermi level it is lowest (0.27) at −0.60 eV.", "The remaining notes are on the crystal's structure and ground state.", "Another structure of this formula, one from OQMD in space group P6_3/mmc, lies 54 meV per atom below the crystal."]}, "run_times": {"this_property": ["Our DFT code, r²SCAN single point with density of states (4 atoms, 13×13×13 k-mesh, 23×23×23 k-mesh for the density of states): 42 s on 16 vCPUs (Intel Xeon)."]}}